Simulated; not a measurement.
{"material": "ZrO2 with Ge on 6.25% of the cation sites, as a (111) film at -2% biaxial strain", "wanted": "its permittivity, stiffness and piezoelectric constants", "series": ["Fluorite oxides with 2 Ge on cation sites, in a cell of 32 formula units, as a (111) film at -2% strain: the host changes", "ZrO2 with 2 X on cation sites, in a cell of 32 formula units, as a (111) film at -2% strain: the element X changes", "ZrO2 with 2 Ge on cation sites, in a cell of 32 formula units, as a (111) film: the strain changes", "ZrO2 with n Ge on cation sites, in a cell of 32 formula units, as a (111) film at -2% strain: the number n changes"], "method": "Plane-wave PAW DFT in our DFT code, at 0 K, in a neutral periodic cell of 32 formula units, Zr30Ge2O64, with a smooth cutoff centred at 570 eV (510 in HSE06). Structures were searched with the learned potential PET-MAD, and relaxed on the forces of r²SCAN+rVV10. The cations are in one fixed quasi-random arrangement. The search for the tetragonal phase leans against forms in which Hf and Zr lose their eighth bond, so such a form can lie lower. The film is a bulk cell with no surfaces, whose plane is held at this strain from the same composition's stress-free polar phase (positive is tensile). It can stretch and shear out of that plane. The other phases are clamped to that plane, each in the lowest of the orientations that fit it best. One that wasn't found may last in an orientation that fits less well. Values in r²SCAN, PBEsol and LDA are each relaxed again in that functional, on its own lattice. Gaps are between the last filled and the first empty level on four k-points that include Γ, after a search for lower electronic states, and HSE06's are on the r²SCAN+rVV10 structures. Optical permittivities and Born charges are by perturbation theory, on k-points that our DFT code refines. The ions' harmonic response, the stiffness and the Berry phases are by finite differences on the k-point (¼, ¼, ¼).", "definitions": "Permittivities are relative and at fixed strain, stiffnesses are at fixed field, and piezoelectric constants are the proper ones. All are those of one domain, with no part from moving walls, hopping defects or a change of phase. Axes 1, 2 and 3 are x, y and z, which lie along or near each cell's a, b and c. In the polar phase a is the long axis, and c points along the polarisation as counted from the fluorite structure. The tetragonal phase has a cell like the fluorite's, and its fourfold axis is that of its largest shift, which is usually a. d33f is along the normal of the film, with the plane across it clamped. A mean is a third of the trace. Stiffnesses are the slopes of the stress in the strained state, and C13 is that of σ3. The effective polar frequency is that at which one vibration with all the Born charges' strength would give the ions' part of the permittivity. The shifts are means along axis 3, for a field or a strain along it, and linearity is tested only there. Coordinations are Hoppe's effective ones.", "known_errors": ["Mean errors of r²SCAN+rVV10 against measurements at room temperature, with marks that were set beforehand: monoclinic and polar fluorites' static permittivity, 17% on 4 values (mark 25%); bulk yttria-stabilised zirconia's static permittivity, 21% on 4 values (mark 20%) and 44% on 1 change with doping, which misses; doped tetragonal and cubic films' static permittivity, 41% on 6 values (mark 25%), which misses; yttria-stabilised zirconia's optical permittivity, 9% on 1 value (mark 10%).", "For HfO2 and its alloys alone, the sizes were off by these amounts: static permittivity −31 to +145% (8 values).", "For ZrO2 and its alloys alone, the sizes were off by these amounts: static permittivity −11 to +27% (6 values); optical permittivity +9% (1 value).", "Laboratories differ by up to about half on these permittivities. Stiffnesses, piezoelectric constants, strained films and uncompensated vacancies weren't checked against measurements.", "Against denser k-meshes, in one or two doped cells, the semilocal permittivities, stiffnesses and e33 moved by 0.2% at most, and the shears' e by under 2%, but the one k-point splits tetragonal HfO2's two equal principal values by up to 6%.", "In 16 polar cells VASP, along our DFT code's patterns of shifts, differed on average by 2.9% in the ions' part of ε33, 3.7% in e33 and 0.6% in C33.", "In 3 doped hafnias, the standard deviation between two or three quasi-random arrangements was 0 to 2% in the monoclinic phase's mean static permittivity, 1 to 5% in the polar one's, 18 to 39% in the tetragonal one's and 7 to 43% in e33.", "In 5 doped zirconias, the standard deviation between two or three quasi-random arrangements was 0 to 1% in the monoclinic phase's mean static permittivity, 1 to 10% in the polar one's, 2 to 7% in the tetragonal one's and 3 to 32% in e33."], "doubts": ["Some of these results are doubtful; see the notes after them."], "phases": {"polar orthorhombic (Pca2₁)": {"mean_static_permittivity": {"r²SCAN+rVV10": 27.8, "r²SCAN": 30.3, "PBEsol": 28.8, "LDA": 26.0}, "static_permittivity_normal_to_the_film": {"r²SCAN+rVV10": 30.6, "r²SCAN": 33.6, "PBEsol": 32.2, "LDA": 28.6}, "static_permittivity_11_22_33": {"r²SCAN+rVV10": [19.8, 27.4, 36.3], "r²SCAN": [20.2, 29.6, 41.0], "PBEsol": [21.1, 29.0, 36.4], "LDA": [20.1, 26.3, 31.7]}, "mean_optical_permittivity": {"r²SCAN+rVV10": 4.99, "r²SCAN": 4.96, "PBEsol": 5.45, "LDA": 5.45}, "e33_C_per_m2": {"r²SCAN+rVV10": -2.97, "r²SCAN": -2.7, "PBEsol": -2.85, "LDA": -3.1}, "e31_C_per_m2": {"r²SCAN+rVV10": -2.14, "r²SCAN": -1.9, "PBEsol": -2.22, "LDA": -1.89}, "e32_C_per_m2": {"r²SCAN+rVV10": -3.06, "r²SCAN": -2.96, "PBEsol": -3.0, "LDA": -2.85}, "e15_C_per_m2": {"r²SCAN+rVV10": -0.29, "r²SCAN": -0.32, "PBEsol": -0.32, "LDA": -0.26}, "e24_C_per_m2": {"r²SCAN+rVV10": 1.08, "r²SCAN": 1.16, "PBEsol": 1.1, "LDA": 1.07}, "d33f_pm_per_V": {"r²SCAN+rVV10": -12.95, "r²SCAN": -16.82, "PBEsol": -13.67, "LDA": -7.94}, "C11_C22_C33_GPa": {"r²SCAN+rVV10": [355, 377, 378], "r²SCAN": [332, 381, 388], "PBEsol": [342, 361, 364], "LDA": [382, 378, 366]}, "C23_C13_C12_GPa": {"r²SCAN+rVV10": [129, 117, 143], "r²SCAN": [134, 112, 139], "PBEsol": [126, 115, 138], "LDA": [128, 131, 159]}, "C44_C55_C66_GPa": {"r²SCAN+rVV10": [79, 58, 106], "r²SCAN": [75, 41, 93], "PBEsol": [75, 55, 103], "LDA": [80, 76, 120]}, "gap_eV": {"r²SCAN+rVV10": 4.31, "r²SCAN": 4.35, "PBEsol": 3.66, "LDA": 3.67, "HSE06": 5.44}, "lattice_constants_A": {"r²SCAN+rVV10": [5.262, 5.004, 5.037], "r²SCAN": [5.287, 5.016, 5.054], "PBEsol": [5.246, 4.994, 5.026], "LDA": [5.191, 4.957, 4.984]}, "what_explains_them_in_r²SCAN+rVV10": {"angles_deg": [88.5, 88.4, 88.5], "volume_per_cation_site_A3": 33.12, "density_g_per_cm3": 6.12, "by_element": {"Ge": {"coordination": 5.4, "bond_A": 1.894, "bader_charge_e": 2.53, "mean_born_charge_e": 4.46, "shift_against_O_pm_per_MV_per_cm": 0.94, "shift_against_O_pm_per_percent_of_strain": -0.79}, "Zr": {"coordination": 6.5, "bond_A": 2.122, "bader_charge_e": 2.69, "mean_born_charge_e": 5.36, "shift_against_O_pm_per_MV_per_cm": 1.42, "shift_against_O_pm_per_percent_of_strain": -1.94}, "O": {"coordination": 3.2, "bond_A": 2.102, "bader_charge_e": -1.34, "mean_born_charge_e": -2.65}}, "mean_stress_in_the_plane_GPa": -7.9, "anions'_mean_polar_shift_A": 0.243, "effective_polar_frequency_per_cm": 287, "ions'_part_of_the_permittivity_33": {"linear": 31.3, "between fields of ±1 MV/cm": 32.1}, "with_the_ions_clamped": {"e33_C_per_m2": 0.6, "C33_GPa": 458}, "ions'_part_of_e33_C_per_m2": {"linear": -3.57, "between strains of ±0.5%": -3.57}}}, "tetragonal (P4₂/nmc)": {"orientation": "It has its fourfold axis at about 55° to the film's normal.", "mean_static_permittivity": {"r²SCAN+rVV10": 45.0, "r²SCAN": 56.6, "PBEsol": 48.1, "LDA": 36.3}, "static_permittivity_normal_to_the_film": {"r²SCAN+rVV10": 60.4, "r²SCAN": 80.9, "PBEsol": 65.1, "LDA": 44.9}, "static_permittivity's_principal_values": {"r²SCAN+rVV10": [18.7, 36.0, 80.4], "r²SCAN": [18.7, 38.3, 112.8], "PBEsol": [19.9, 38.7, 85.7], "LDA": [20.1, 34.1, 54.7]}, "mean_optical_permittivity": {"r²SCAN+rVV10": 5.0, "r²SCAN": 4.97, "PBEsol": 5.46, "LDA": 5.47}, "gap_eV": {"r²SCAN+rVV10": 4.67, "r²SCAN": 4.7, "PBEsol": 4.13, "LDA": 4.13, "HSE06": 5.81}, "lattice_constants_A": {"r²SCAN+rVV10": [5.238, 5.055, 5.061], "r²SCAN": [5.267, 5.068, 5.073], "PBEsol": [5.221, 5.046, 5.052], "LDA": [5.149, 5.005, 5.012]}, "share_of_Hf_and_Zr_with_eight_bonds_of_those_that_vacancies_allow": {"r²SCAN+rVV10": 0.8, "r²SCAN": 0.73, "PBEsol": 0.8, "LDA": 0.87}, "what_explains_them_in_r²SCAN+rVV10": {"angles_deg": [87.7, 88.4, 88.2], "volume_per_cation_site_A3": 33.45, "density_g_per_cm3": 6.059, "by_element": {"Ge": {"coordination": 4.0, "bond_A": 1.786, "bader_charge_e": 2.51, "mean_born_charge_e": 3.96, "shift_against_O_pm_per_MV_per_cm": 1.94}, "Zr": {"coordination": 6.5, "bond_A": 2.138, "bader_charge_e": 2.69, "mean_born_charge_e": 5.39, "shift_against_O_pm_per_MV_per_cm": 2.2}, "O": {"coordination": 3.0, "bond_A": 2.1, "bader_charge_e": -1.34, "mean_born_charge_e": -2.65}}, "mean_stress_in_the_plane_GPa": -2.0, "anions'_mean_tetragonal_shift_along_a_b_c_A": [0.3, 0.0, 0.07], "effective_polar_frequency_per_cm": 215, "ions'_part_of_the_permittivity_33": {"linear": 49.0, "between fields of ±1 MV/cm": 52.6}}}, "monoclinic (P2₁/c)": {"orientation": "It has its long axis (when stress-free) at about 55° to the film's normal, its twofold axis at about 55° to the film's normal and the normal within its acute angle.", "mean_static_permittivity": {"r²SCAN+rVV10": 22.3, "r²SCAN": 22.1, "PBEsol": 22.6}, "static_permittivity_normal_to_the_film": {"r²SCAN+rVV10": 20.2, "r²SCAN": 20.2, "PBEsol": 21.0}, "static_permittivity's_principal_values": {"r²SCAN+rVV10": [16.3, 21.8, 28.6], "r²SCAN": [16.4, 21.9, 27.9], "PBEsol": [17.1, 22.3, 28.2]}, "mean_optical_permittivity": {"r²SCAN+rVV10": 4.84, "r²SCAN": 4.81, "PBEsol": 5.26}, "gap_eV": {"r²SCAN+rVV10": 4.48, "r²SCAN": 4.45, "PBEsol": 3.85, "HSE06": 5.62}, "lattice_constants_A": {"r²SCAN+rVV10": [5.055, 5.15, 5.357], "r²SCAN": [5.068, 5.166, 5.382], "PBEsol": [5.045, 5.145, 5.353]}, "no_value": {"LDA": "It distorted past our own limits for counting it as that phase. It ended 0.28 Å rms from the pure monoclinic phase, with 0 atoms over 0.7 Å from its sites, and 47% of the way to the tetragonal phase."}, "what_explains_them_in_r²SCAN+rVV10": {"angles_deg": [83.6, 87.2, 89.2], "volume_per_cation_site_A3": 34.6, "density_g_per_cm3": 5.857, "by_element": {"Ge": {"coordination": 5.3, "bond_A": 1.894, "bader_charge_e": 2.53, "mean_born_charge_e": 4.37, "shift_against_O_pm_per_MV_per_cm": 0.48}, "Zr": {"coordination": 6.2, "bond_A": 2.12, "bader_charge_e": 2.69, "mean_born_charge_e": 5.31, "shift_against_O_pm_per_MV_per_cm": 0.48}, "O": {"coordination": 3.1, "bond_A": 2.102, "bader_charge_e": -1.34, "mean_born_charge_e": -2.62}}, "mean_stress_in_the_plane_GPa": -1.7, "effective_polar_frequency_per_cm": 321, "ions'_part_of_the_permittivity_33": {"linear": 12.0, "between fields of ±1 MV/cm": 12.1}}}}, "changes": {"from": "ZrO2 with Ge on 6.25% of the cation sites, as a (111) film at 0% biaxial strain", "the polar phase's static permittivity normal to the film": {"r²SCAN+rVV10": 2.7, "r²SCAN": 4.7, "PBEsol": 3.4, "LDA": 2.1, "methods_agree_on_the_sign": "yes"}, "the polar phase's e33, in C/m²": {"r²SCAN+rVV10": -0.98, "r²SCAN": -0.86, "PBEsol": -0.98, "LDA": -1.04, "methods_agree_on_the_sign": "yes"}, "the polar phase's d33 with its plane clamped, in pm/V": {"r²SCAN+rVV10": -9.19, "r²SCAN": -12.59, "PBEsol": -9.94, "LDA": -5.47, "methods_agree_on_the_sign": "yes"}, "the tetragonal phase's static permittivity normal to the film, with its fourfold axis at about 55° to the film's normal": {"r²SCAN+rVV10": 20.1, "r²SCAN": 36.6, "PBEsol": 23.5, "LDA": 10.3, "methods_agree_on_the_sign": "yes"}, "the monoclinic phase's static permittivity normal to the film, with its long axis (when stress-free) at about 55° to the film's normal, its twofold axis at about 55° to the film's normal and the normal within its acute angle": {"r²SCAN+rVV10": -4.4, "r²SCAN": -3.2, "PBEsol": -3.7, "methods_agree_on_the_sign": "yes", "note": "In at least one method the other case's monoclinic cell is far from its pure phase."}}, "r²SCAN+rVV10_structure_of_the_polar_phase": {"cell_A": [[10.523, 0.123, 0.137], [0.144, 10.005, 0.137], [0.144, 0.123, 10.071]], "fractional_positions": {"Ge": "0.9747 0.0096 0.9929; 0.7799 0.4980 0.7328", "Zr": "0.9840 0.9935 0.5016; 0.0108 0.7654 0.7605; 0.0211 0.7626 0.2496; 0.9825 0.4949 0.9986; 0.9935 0.5009 0.4960; 0.0109 0.2580 0.7482; 0.0151 0.2536 0.2507; 0.7585 0.9866 0.7512; 0.7679 0.9938 0.2408; 0.7300 0.7397 0.9845; 0.7354 0.7608 0.4962; 0.7674 0.4878 0.2543; 0.7300 0.2626 0.9988; 0.7387 0.2633 0.5076; 0.4953 0.9936 0.9976; 0.4874 0.9932 0.5021; 0.5091 0.7479 0.7466; 0.5206 0.7556 0.2511; 0.4802 0.4871 0.0047; 0.4846 0.4958 0.5019; 0.5113 0.2579 0.7545; 0.5203 0.2580 0.2598; 0.2619 0.9910 0.7564; 0.2720 0.9883 0.2507; 0.2366 0.7559 0.0018; 0.2325 0.7618 0.5058; 0.2579 0.4905 0.7509; 0.2629 0.4861 0.2524; 0.2312 0.2502 0.9995; 0.2356 0.2557 0.5000", "O": "0.8570 0.8553 0.8746; 0.8830 0.8549 0.6226; 0.8658 0.8552 0.3682; 0.9201 0.8843 0.1179; 0.9216 0.5941 0.8181; 0.8159 0.5917 0.5760; 0.9316 0.5923 0.3223; 0.8208 0.5946 0.0812; 0.8421 0.3717 0.8620; 0.8898 0.3664 0.6228; 0.8700 0.3538 0.3748; 0.8861 0.3521 0.1182; 0.9296 0.0922 0.8329; 0.8219 0.0980 0.5858; 0.9313 0.0905 0.3257; 0.8231 0.0943 0.0647; 0.6084 0.8745 0.8672; 0.6349 0.8942 0.6215; 0.6166 0.8954 0.3692; 0.6546 0.8798 0.1168; 0.6789 0.6274 0.8133; 0.5641 0.6632 0.5645; 0.6842 0.6551 0.3250; 0.5654 0.6520 0.0691; 0.5920 0.3697 0.8913; 0.6491 0.4002 0.6460; 0.6189 0.3936 0.3851; 0.6357 0.3935 0.1327; 0.6719 0.1424 0.8365; 0.5695 0.1633 0.5733; 0.6889 0.1587 0.3293; 0.5758 0.1465 0.0906; 0.3613 0.8541 0.8755; 0.3828 0.8552 0.6266; 0.3692 0.8517 0.3773; 0.4041 0.8596 0.1237; 0.4233 0.5876 0.8244; 0.3178 0.5936 0.5766; 0.4325 0.5867 0.3192; 0.3138 0.5879 0.0780; 0.3525 0.3558 0.8766; 0.3868 0.3579 0.6271; 0.3675 0.3563 0.3798; 0.3855 0.3475 0.1289; 0.4288 0.0888 0.8226; 0.3180 0.0893 0.5756; 0.4330 0.0919 0.3274; 0.3228 0.0875 0.0697; 0.1002 0.9047 0.8979; 0.1315 0.8960 0.6364; 0.1170 0.8942 0.3822; 0.1636 0.8690 0.1444; 0.1747 0.6619 0.8261; 0.0657 0.6612 0.5811; 0.1784 0.6491 0.3375; 0.0658 0.6528 0.0744; 0.1028 0.3907 0.8710; 0.1378 0.3930 0.6221; 0.1151 0.3879 0.3724; 0.1339 0.3853 0.1221; 0.1806 0.1622 0.8178; 0.0655 0.1591 0.5719; 0.1841 0.1570 0.3207; 0.0667 0.1368 0.0697"}}, "notes_on_the_results": {"doubts": ["In r²SCAN the tetragonal cell has distorted with the cell's own period, and only 73% of the Hf and Zr that could have eight bonds keep them. That can halve its permittivity.", "In every method the monoclinic cell lies 38 to 44% of the way from the pure phase to the tetragonal phase, so its permittivity can be far from an undistorted one's."]}, "run_times": ["one phase's search with PET-MAD, and its r²SCAN+rVV10 relaxations in our DFT code, 3 runs (96 atoms): 198 to 278 s each on 4 vCPUs (AMD EPYC).", "one phase's search with PET-MAD, and its r²SCAN+rVV10 relaxations in our DFT code, 3 runs (96 atoms): 180 to 266 s each on 8 vCPUs (AMD EPYC).", "one phase's r²SCAN+rVV10 relaxations in our DFT code as a clamped film, with starts and steps from PET-MAD, 3 runs (96 atoms): 274 to 328 s each on 8 vCPUs (AMD EPYC).", "r²SCAN+rVV10 relaxations and responses to fields and strains, for 3 phases, in our DFT code (96 atoms): 3,330 s on 16 vCPUs (AMD EPYC).", "the phases relaxed again in r²SCAN, in our DFT code, with steps from PET-MAD (96 atoms): 268 s on 8 vCPUs (AMD EPYC).", "r²SCAN relaxations and responses to fields and strains, for 3 phases, in our DFT code (96 atoms): 1,548 s on 16 vCPUs (Intel Xeon).", "the phases relaxed again in PBEsol, in our DFT code, with steps from PET-MAD (96 atoms): 253 s on 8 vCPUs (AMD EPYC).", "PBEsol relaxations and responses to fields and strains, for 3 phases, in our DFT code (96 atoms): 735 s on 16 vCPUs (AMD EPYC).", "the phases relaxed again in LDA, in our DFT code, with steps from PET-MAD (96 atoms): 245 s on 8 vCPUs (AMD EPYC).", "LDA relaxations and responses to fields and strains, for 2 phases, in our DFT code (96 atoms): 647 s on 16 vCPUs (Intel Xeon).", "HSE06 single points in our DFT code, with a search for lower electronic states (96 atoms): 24 s on one H200."]}